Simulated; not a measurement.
{"formula": "La4Te3S", "space_group": "R-3m", "property": "band gap", "method": {"name": "HSE06, without phonons or spin–orbit coupling", "program": "dft", "known_error": "In our tests HSE06 closed several narrow gaps, of up to 0.3 eV, and an optical one of 0.75 eV. A zero can also be false where the real crystal has a lower symmetry."}, "notes": ["The calculation keeps the crystal's symmetry, so it could miss a gap that needs orbitals or charges to order, or atoms to pair."], "structure": {"cell": {"a": 4.423, "c": 44.586}, "sites": [["La", "6c", 0, 0, 0.133], ["La", "6c", 0, 0, 0.376], ["Te", "3a", 0, 0, 0], ["Te", "6c", 0, 0, 0.2458], ["S", "3b", 0, 0, 0.5]], "relaxed_in": "r²SCAN+rVV10", "starting_structure": "a calculated one from the Alexandria database"}, "values": {"band_gap_eV": 0.0, "band_gap_with_spin_orbit_eV": null}, "ground_state": {"method": "r²SCAN+rVV10", "program": "dft", "energy_above_hull_meV_per_atom": 16, "band_gap_eV": 0.0, "band_gap_with_spin_orbit_eV": 0.0, "magnetic_order": "none"}, "notes_on_the_results": {"notes": ["HSE06 with spin–orbit coupling wasn't run, since so plain a metal would have no gap with it either."]}, "run_times": {"this_property": ["HSE06 single point with band energies (8 atoms, 100 k-points, bands at 8 k-points): 45 min on 16 vCPUs (AMD EPYC)."]}}